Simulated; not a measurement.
{"formula": "SrAu2Ga2", "space_group": "P4/nmm", "property": "surface energy and work function", "of": {"face": "(0 0 1)", "terminations": ["half a plane of Sr, with Ga at 1.31 Å beneath it as cut", "half a plane of Sr, with Au at 1.27 Å beneath it as cut"]}, "method": {"name": "r²SCAN on a slab", "program": "dft", "known_error": "In our r²SCAN tests, work functions were 0.2 eV too low on average and up to 0.7 (37 faces of 16 crystals), and five elements' mean surface energies within 21% of measurement; compounds' are untested."}, "notes": ["The surface stress is rough: in our test on one face of a metal, it went from 0.8 to 1.9 N/m with the mesh and the thickness.", "The cut leaves half of one plane on each side, and a face that ends in a whole plane can have very different values.", "The cut breaks 19.6 Sr–Au (3.43 to 3.47 Å), 19.6 Sr–Ga (3.45 Å) and 4.9 Au–Ga (2.58 Å) bonds per nm², for the two new faces together.", "The slab's two sides differ, so its energy and stress are their means, and any pair of numbers is in the order of the terminations.", "The slab is bare and stoichiometric. A learned potential (PET-OMat) chose its cut and starting positions, from which r²SCAN relaxed it, with its middle held. A reconstruction may have been missed, and no other thickness was tried.", "The values leave out spin–orbit coupling."], "values": {"mean_surface_energy_J_per_m2": 0.98, "work_function_eV": [2.07, 2.16], "mean_tensile_surface_stress_averaged_over_directions_N_per_m": -0.3, "outer_atoms_move_out_from_slab_middle_A": [{"Sr": -0.4}, {"Sr": -0.33}]}, "structure": {"origin_choice": 2, "cell": {"a": 4.512, "c": 10.5}, "sites": [["Sr", "2c", 0.25, 0.25, 0.2509], ["Au", "2a", 0.75, 0.25, 0], ["Au", "2c", 0.25, 0.25, 0.6286], ["Ga", "2b", 0.75, 0.25, 0.5], ["Ga", "2c", 0.25, 0.25, 0.8742]], "relaxed_in": "r²SCAN", "starting_structure": "a calculated one from the Materials Project", "slab": {"atoms": 40, "thickness_A": 21.0, "surface_cell": {"a": 6.38, "b": 6.38, "gamma": 90.0}}}, "ground_state": {"method": "r²SCAN", "program": "dft", "energy_above_hull_meV_per_atom": 0, "magnetic_order": "none"}, "notes_on_the_results": {"notes": ["Another cut of this face gives 0.96 J/m², as the mean of its two sides."]}, "run_times": {"this_property": ["The learned potential PET-OMat, first guess at the structure, which DFT may not use (10 atoms): 10 s on 4 vCPUs (AMD EPYC).", "The learned potential PET-OMat, screening and relaxations of candidate slabs, 3 runs (at most 112 atoms): from 45 s (1 face) to 8.1 min (13 faces) on 16 vCPUs (AMD EPYC), summing to 9.8 min.", "r²SCAN relaxation in a fixed cell (40 atoms, 18 k-points, cell with vacuum, 5 steps): 4 s on one H100 GPU.", "r²SCAN single point, 3 runs: from 48 s (10 atoms, 1,080 k-points) to 2.4 min (40 atoms, 45 k-points, cell with vacuum) on 4 vCPUs (Intel Xeon 6975P-C), summing to 5.3 min.", "r²SCAN relaxation in a fixed cell, 3 runs (cell with vacuum): from 26 s (20 atoms, 64 k-points, 4 steps) to 59 s (30 atoms, 32 k-points, 5 steps) on 16 vCPUs (AMD EPYC), summing to 2.2 min.", "r²SCAN single point, 5 runs: from 15 s (10 atoms, 1,008 k-points) to 52 s (40 atoms, 81 k-points, cell with vacuum) on 16 vCPUs (AMD EPYC), summing to 2.7 min.", "Together these used 4.3 vCPU-hours and 4 s of an H100.", "These runs were for 4 cuts of its faces together."]}}